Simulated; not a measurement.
{"reaction": "ZrBr(NMe2)3 → Zr(NMe2)3 + Br", "what": "Loss of Br from bromotris(dimethylamido)zirconium as a radical, in the gas", "ligands": {"NMe2": "dimethylamido"}, "about": "Each species is calculated as one uncharged molecule in vacuum, in its lowest form found, whatever its form in a real solid, liquid or vapour. Molecules are chosen to fill series, and some have never been made.", "series": ["Loss of Br from MBr(NMe2)3 as a radical, in the gas", "Loss of X from Zr(NMe2)3X as a radical, in the gas", "Loss of Br from ZrBrZ3 as a radical, in the gas"], "method": {"program": "The DFT code, in Gaussian basis sets, with all electrons and scalar relativity (X2C).", "structures": "Shapes, conformers and spins were searched with the learned potential OrbMol-v2. The lowest few of each spin were then relaxed in PBE0-D3(BJ), which also gave the harmonic vibrations. That used x2c-TZVPPall on C and H, and the energies' basis on other atoms.", "energies": "Single points on those structures, each with a search for lower electronic states, in x2c-TZVPPall (quadruple zeta from K on) with added diffuse functions, and with no counterpoise correction. Open shells are unrestricted, and so is a singlet where that lowers it. Each species has the spin that is lowest in ωB97M-V, which is the main method. ωB97M(2) is a double hybrid. Its second-order term can fail badly for a partly filled d shell, above all in the first row.", "CCSD(T)": "On restricted Hartree–Fock orbitals, in x2c-TZVPPall, plus MP2's change on going to x2c-QZVPPall with added diffuse functions. Hf to Hg instead have cc-pwCVTZ-PP and cc-pwCVQZ-PP, with core potentials. The valence is correlated, with any shells just under it, and the rest is frozen. It isn't extrapolated to a complete basis.", "thermal_terms": "An ideal gas at 1 bar, of rigid rotors with PBE0-D3(BJ)'s unscaled harmonic vibrations. The entropy of modes under about 100 cm⁻¹ is damped by Grimme's formula. Only one conformer counts, so entropies and free energies of floppy molecules are rough. All the methods share these terms, and the spin–orbit shift.", "charges_and_bond_orders": "Intrinsic charges and spin populations come from the DFT code's own form of intrinsic atomic orbitals, and bond orders are Wiberg–Mayer indices in similar orbitals.", "spin_orbit_coupling": "Its shift is that of self-consistent two-component PBE0, in a triple-zeta basis with spin–orbit core potentials on heavy atoms. A light degenerate radical has its first-order lowering instead, and a free F, Cl or Br atom has its hydride's shift plus that lowering (an atom's from the DFT code's built-in PBE atom)."}, "check_against_measurements": "This reaction counts as unchecked, as the check had too few cases like it. On 30 measured transition metals' bond enthalpies (nearly all to F, Cl or methyl, and none of them to Zr or Hf), ωB97M-V is off by a mean of 18 kJ/mol (4.8%), and passes the marks that were set beforehand.", "check_of_the_search": "Of 139 random reactions that were searched again, with 2.5 times the effort and other random starts, 0 of 263 species and 2 of 32 saddles came out over 4 kJ/mol lower. The largest fall in a barrier was 41 kJ/mol (13%). The reaction enthalpies moved by a mean of 0.1 kJ/mol (0.04%). That leaves out 1 whose repeat hadn't ended.", "products_less_reactants": {"enthalpy_at_298_K_kJ_per_mol": {"ωB97M-V": 459.0, "PBE0-D3(BJ)": 457.5, "r²SCAN-D4": 461.7, "ωB97M(2)": 467.9, "CCSD(T)": 465.0}, "agreement": "The 5 values agree on its sign. They span 10 kJ/mol, or 2% of ωB97M-V's.", "its_parts_kJ_per_mol": {"ωB97M-V electronic energy": 477.2, "spin–orbit shift": -15.6, "PBE0-D3(BJ) zero-point energy": -3.8, "heating to 298 K": 1.2}, "PBE0-D3(BJ)_entropy_at_298_K_J_per_mol_K": 137, "ωB97M-V_Gibbs_energy_at_1_bar_kJ_per_mol": {"298 K": 418, "500 K": 389, "700 K": 360}, "D3(BJ)_dispersion's_part_of_PBE0's_value_kJ_per_mol": 13.9}, "the_broken_bond_in_PBE0-D3(BJ)": {"ligand": "Br", "distances_Å": {"Zr–Br": 2.574}, "bond_order": 0.79, "relaxed_force_constant_N_per_m": 151, "ligand's_intrinsic_charge_e": -0.49, "ligand's_Bader_charge_e": -0.7, "electronic_energy_to_part_the_unrelaxed_fragments_kJ_per_mol": 494, "their_relaxation_afterwards_kJ_per_mol": {"the rest": -19, "the ligand": 0}}, "ceilings_on_the_rate": {"method": "A rough ceiling, as no path was searched: the equilibrium constant, times the rate at which the two products would rejoin if every collision of hard spheres 5 Å across did so, and at most kT/h. A barrier to rejoining, a change of spin or the need to line up makes the real rate lower, perhaps by powers of ten. It's the forward rate alone, in the high-pressure limit, so a small molecule at a reactor's pressure can be far slower, and a surface far faster. The rates aren't checked against measurements, and an error of 10 kJ/mol changes one 8-fold at 300 °C. The methods share their entropies, whose error can be tenfold too, and isn't in the spread.", "200 °C": {"log10_of_the_rate_per_s": {"ωB97M-V": -33.7, "PBE0-D3(BJ)": -33.5, "r²SCAN-D4": -34.0, "ωB97M(2)": -34.7, "CCSD(T)": -34.3}, "spread_across_methods_in_powers_of_ten": 1.1, "in_ωB97M-V": {"set_by": "the products' parting", "ΔH_kJ_per_mol": 459, "log10_of_the_prefactor_of_exp(−ΔH/RT)_per_s": 16.9}}, "300 °C": {"log10_of_the_rate_per_s": {"ωB97M-V": -24.8, "PBE0-D3(BJ)": -24.7, "r²SCAN-D4": -25.1, "ωB97M(2)": -25.6, "CCSD(T)": -25.4}, "spread_across_methods_in_powers_of_ten": 0.9, "in_ωB97M-V": {"set_by": "the products' parting", "ΔH_kJ_per_mol": 458, "log10_of_the_prefactor_of_exp(−ΔH/RT)_per_s": 16.9}}, "400 °C": {"log10_of_the_rate_per_s": {"ωB97M-V": -18.6, "PBE0-D3(BJ)": -18.5, "r²SCAN-D4": -18.8, "ωB97M(2)": -19.3, "CCSD(T)": -19.1}, "spread_across_methods_in_powers_of_ten": 0.8, "in_ωB97M-V": {"set_by": "the products' parting", "ΔH_kJ_per_mol": 458, "log10_of_the_prefactor_of_exp(−ΔH/RT)_per_s": 16.9}}}, "species": [{"species": "ZrBr(NMe2)3", "name": "bromotris(dimethylamido)zirconium", "formula": "C6H18BrN3Zr", "spin": "singlet", "starts_relaxed": {"by the learned potential": 32, "by DFT, until clearly higher": 1}, "in_PBE0-D3(BJ)": {"bonds_to_the_centre": [{"ligand": "Br", "count": 1, "distances_Å": {"Zr–Br": 2.574}, "bond_order": 0.79, "relaxed_force_constant_N_per_m": 151, "ligand's_intrinsic_charge_e": -0.49}, {"ligand": "NMe2", "count": 3, "distances_Å": {"Zr–N": 2.019}, "bond_order": 1.04, "relaxed_force_constant_N_per_m": 307, "ligand's_intrinsic_charge_e": -0.27}], "angles_degrees": {"Br–Zr–N": [110, 111], "N–Zr–N": [108]}, "centre's_charge_e": {"intrinsic": 1.29, "Bader": 2.33}, "dipole_moment_D": 3.58, "highest_filled_level_eV": -6.46, "orbital_gap_eV": 6.06, "zero_point_energy_kJ_per_mol": 643.2, "entropy_at_298_K_J_per_mol_K": 564, "strongest_harmonic_infrared_bands_[cm⁻¹,km/mol]": [[978, 351], [1294, 154], [2977, 492], [3020, 193], [3045, 161]], "atoms_Å": "Zr 0.000 0.000 0.000; Br -1.655 0.951 -1.727; C 0.494 -3.148 0.067; N -0.314 -1.976 0.267; C -1.668 -2.281 0.671; H 0.580 -3.740 0.988; H 1.502 -2.868 -0.243; H 0.071 -3.806 -0.705; H -2.189 -2.896 -0.074; H -1.698 -2.813 1.631; H -2.258 -1.363 0.791; C -0.065 2.362 1.690; N -0.226 0.929 1.778; C -0.590 0.480 3.094; H -0.986 2.896 1.959; H 0.741 2.723 2.343; H 0.188 2.667 0.666; H -0.708 -0.605 3.108; H -1.535 0.930 3.430; H 0.177 0.743 3.835; C 3.031 0.979 -0.089; N 1.903 0.264 -0.621; C 2.161 -0.328 -1.913; H 3.897 0.318 0.050; H 3.346 1.792 -0.757; H 2.784 1.413 0.881; H 2.433 0.427 -2.663; H 2.970 -1.070 -1.869; H 1.270 -0.844 -2.295"}}, {"species": "Zr(NMe2)3", "name": "tris(dimethylamido)zirconium", "formula": "C6H18N3Zr", "spin": "doublet", "⟨S²⟩_in_ωB97M-V": 0.752, "starts_relaxed": {"by the learned potential": 32, "by DFT, until clearly higher": 1}, "in_PBE0-D3(BJ)": {"bonds_to_the_centre": [{"ligand": "NMe2", "count": 3, "distances_Å": {"Zr–N": 2.038}, "bond_order": 1.01, "relaxed_force_constant_N_per_m": 280, "ligand's_intrinsic_charge_e": -0.32}], "angles_degrees": {"N–Zr–N": [120]}, "centre's_charge_e": {"intrinsic": 0.97, "Bader": 1.82}, "centre's_intrinsic_spin_population": 1.06, "dipole_moment_D": 0.15, "highest_filled_level_eV": -3.89, "orbital_gap_eV": 3.01, "zero_point_energy_kJ_per_mol": 639.4, "entropy_at_298_K_J_per_mol_K": 526, "strongest_harmonic_infrared_bands_[cm⁻¹,km/mol]": [[549, 135], [982, 383], [1288, 153], [2968, 727], [3006, 228]], "atoms_Å": "Zr 0.000 0.000 0.000; C 1.768 2.464 -0.883; N 0.737 1.900 -0.054; C 0.171 2.877 0.843; H 2.158 1.722 -1.584; H 1.389 3.305 -1.481; H 2.613 2.841 -0.289; H 0.935 3.313 1.503; H -0.584 2.424 1.495; H -0.311 3.705 0.303; C -2.217 -1.719 1.071; N -1.838 -0.353 0.808; C -2.877 0.574 1.168; H -1.401 -2.409 0.830; H -3.095 -2.025 0.484; H -2.457 -1.877 2.132; H -3.108 0.536 2.243; H -2.591 1.600 0.924; H -3.810 0.362 0.627; C 2.380 -1.300 -1.291; N 0.989 -1.499 -0.965; C 0.509 -2.780 -1.409; H 2.557 -1.315 -2.376; H 3.017 -2.074 -0.840; H 2.740 -0.338 -0.911; H -0.555 -2.899 -1.192; H 0.632 -2.901 -2.495; H 1.046 -3.610 -0.926"}}, {"species": "Br", "name": "bromine atom", "formula": "Br", "smiles": "[Br]", "spin": "doublet", "⟨S²⟩_in_ωB97M-V": 0.752}], "run_times": ["search over shapes, conformers and spins, with the learned potential OrbMol-v2, 2 runs (28 to 29 atoms): 146 to 242 s each on 4 vCPUs (AMD EPYC).", "PBE0-D3(BJ) relaxations and vibrations, in the DFT code, 2 runs (28 to 29 atoms): 262 to 513 s each on 16 vCPUs (AMD EPYC).", "single points in four functionals, with PBE0's charges and bond orders, in the DFT code, 2 runs (28 to 29 atoms): 202 to 246 s each on 16 vCPUs (AMD EPYC).", "PBE0-D3(BJ) relaxations and vibrations, in the DFT code (1 atoms): 7 s on 4 vCPUs (Intel Xeon).", "single points in four functionals, with PBE0's charges and bond orders, in the DFT code (1 atoms): 12 s on 4 vCPUs (Intel Xeon).", "PBE0 single points without and with spin–orbit coupling, in the DFT code, 2 runs (28 to 29 atoms): 57 to 133 s each on 8 vCPUs (AMD EPYC).", "CCSD(T) in a triple-zeta basis, and MP2 in a quadruple-zeta one, in the DFT code, 2 runs (28 to 29 atoms): 65 to 113 s each on one H200.", "PBE0 single points without and with spin–orbit coupling, in the DFT code (2 atoms): 3 s on 4 vCPUs (AMD EPYC).", "CCSD(T) in a triple-zeta basis, and MP2 in a quadruple-zeta one, in the DFT code (1 atoms): 4 s on 4 vCPUs (AMD EPYC).", "PBE0-D3(BJ) single points of the two unrelaxed fragments, in the DFT code (28 atoms): 46 s on 8 vCPUs (AMD EPYC)."]}